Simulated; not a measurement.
{"formula": "MnSi", "space_group": "P2_13", "property": "each d shell's own U and V, and the gap and moments with them", "method": {"name": "linear response for U and V, starting from the crystal as relaxed in r²SCAN", "program": "dft", "settings": {"element": "Mn"}, "run_in": "PBEsol+U", "as_run": ["The DFT code calculated U by linear response in PBEsol, in the ground state's magnetic order and with no atom moved, and repeated that until U was self-consistent."], "by_quantity": ["band gap, spin moment of Mn: PBEsol with its own U and V; with U alone"], "in_general": "U, the repulsion within a d shell, and V, that with the ligands' p shells, come from their occupations' response to shifted levels, self-consistently in PBEsol, on the ground state's structure and magnetic order. A U belongs to its functional and orbitals, here the 2+ ions'. Gaps missed measured ones by 0.7 eV on average. A 3d oxide's valence top can be falsely O p, as in LiCoO₂. The DFT code calculates the states, their responses and each U and V. Our own scripts take means, gaps and orbitals' shares from its outputs, and the middle of any V that it gives only as a range.", "caveats": ["A U is meant for localised electrons, and where the d bands are wide, as in most alloys, it may make a gap or a moment worse. Our tests against measured gaps had only oxides, chalcogenides and halides.", "U and V are calculated, but the orbitals on which they act were chosen here partly for giving gaps nearer to some measured ones, perhaps including this crystal's."]}, "notes": ["A U is meant for localised electrons, and where the d bands are wide, as in most alloys, it may make a gap or a moment worse. Our tests against measured gaps had only oxides, chalcogenides and halides."], "structure": {"cell": {"a": 4.556}, "sites": [["Mn", "4a", 0.1109, 0.1109, 0.1109], ["Si", "4a", 0.4047, 0.4047, 0.4047]], "relaxed_in": "r²SCAN", "starting_structure": "a measured one from the Crystallography Open Database"}, "values": {"mean_U_by_linear_response_in_eV": 5.18, "mean_V_to_the_ligands_by_linear_response_in_eV": null, "band_gap_by_PBEsol+U+V_in_eV": "0 (with U alone)", "largest_moment_of_an_atom_by_PBEsol+U+V_in_μB": "3.18 (with U alone)", "d_share_of_the_valence-band_top_by_PBEsol+U+V_in_%": null}, "notes_on_the_results": {"notes": ["The DFT code calculated U by linear response in PBEsol, in the ground state's magnetic order and with no atom moved, and repeated that until U was self-consistent.", "U: Mn 5.18 eV. The term between neighbours, V, is calculated here only for bonds to C, N, P, As, Sb, O, S, Se, Te, F, Cl, Br or I, and these atoms have none.", "Raising the d levels of one Mn atom drives electrons out of its shell at 0.587 per eV with the potential held, and at 0.145 once the other electrons have responded. U is roughly the difference of those two rates' reciprocals.", "Occupations of the natural d orbitals, out of 1: Mn, 5.69 electrons, majority 0.94 × 2, 0.90 × 3 and minority 0.27 × 2, 0.21, 0.18 × 2.", "Band gap: U and plain PBEsol both give none.", "Moments within atomic spheres, with U and without it, in turn: Mn 3.18 and 1.02 μB.", "Within 0.3 eV of the Fermi level the states are 59% Mn d and 41% other orbitals. Here d is counted on the 2+ ions' orbitals, and the other orbitals are all the rest, such as s bands and the other cations' empty shells.", "No lower state of the orbitals was searched for."]}, "run_times": {"this_calculation": ["PBEsol+U self-consistent Hubbard parameters by DFPT with ground states and bands (8 atoms, 6×6×6 k-mesh, 2×2×2 q-mesh, spin-polarised): 2.2 min on 16 vCPUs (AMD EPYC)."]}}